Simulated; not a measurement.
{"series": "A film of a tetragonal (P4mm) perovskite-type crystal (001), 17 cation planes thick, ending in AO, at the polar bulk's lattice, between Fe(001) electrodes", "what_changes": "the film", "about": "These values are gathered from the members' own records, and the series may have further members that aren't given here. A pair of members is compared in the methods that have both. The methods disagree on it if two put it in opposite orders, each by more than any stated margin, and it's otherwise too close to tell if one is within that margin. Signs are counted likewise. A percentage is null where the mean size is within the margin. Agreement between methods doesn't show that they're right.", "quantities": [{"quantity": "the electron barrier at the top electrode, with the polarisation pointing towards it, with HSE06's band edges, in eV", "methods_and_checks": ["Each is a shorted, periodic stack at 0 K, relaxed in r²SCAN+rVV10 in VASP from one domain, with interfaces that the learned potential PET-MAD proposed. The other methods are single points on that structure. The electrodes are strained onto the film, by amounts and in cells that can differ between members. An alloy is one ordered arrangement. A stack with an electrode of pure Fe, Co or Ni has collinear spin, and any other has no spin, even if it's magnetic. A barrier is the distance from the Fermi level to the film's band edge, extrapolated to its outermost cations along the straight line of the electrostatic potential at its middle's atoms, whose slope is the field. In a polar (001) fluorite that line is fitted with a tail from each face, which falls to 31% a plane, so its field is the one that the middle would have without the faces' distortions. The values with HSE06's edges are r²SCAN+rVV10's, moved by HSE06's shift of the edge in the film's bulk, so for one bulk their changes are r²SCAN+rVV10's own. These ideal interfaces miss our marks against measured ones, which are rough, oxidised and full of defects. Our 52 barriers with HSE06's edges are a mean of 0.6 eV (28%) off, counting three that we couldn't calculate as wholly wrong, and their changes between electrodes 0.47 eV (94%), with 71% of signs right. In GaN the Fermi level always came out too near the valence band, by up to 1.2 eV. In our own tests, HSE06 in the whole stack differed from its edges alone by a mean of 0.15 eV, and by up to 0.7 (25%). An electrode twice as thick moved two stacks' barriers by up to 0.07 eV (3%), and Quantum ESPRESSO matched VASP's PBEsol barriers to a mean of 0.01 eV (under 1%). Faces of nearly the same energy can have very different barriers, and the search can miss a lower one. Between HfO₂, Hf₀.₅Zr₀.₅O₂ and ZrO₂ on one electrode, beyond the usual shift between those films, 30% of the barriers differed by over 0.25 eV (14% of their mean), and the worst by 2.5 eV, which can reverse the change on switching. So such a difference may come from the face that was found, and not from the film or electrode."]}, {"quantity": "the electron barrier at the top electrode, with the polarisation pointing towards it, in eV", "methods_and_checks": ["Each is a shorted, periodic stack at 0 K, relaxed in r²SCAN+rVV10 in VASP from one domain, with interfaces that the learned potential PET-MAD proposed. The other methods are single points on that structure. The electrodes are strained onto the film, by amounts and in cells that can differ between members. An alloy is one ordered arrangement. A stack with an electrode of pure Fe, Co or Ni has collinear spin, and any other has no spin, even if it's magnetic. A barrier is the distance from the Fermi level to the film's band edge, extrapolated to its outermost cations along the straight line of the electrostatic potential at its middle's atoms, whose slope is the field. In a polar (001) fluorite that line is fitted with a tail from each face, which falls to 31% a plane, so its field is the one that the middle would have without the faces' distortions. These ideal interfaces miss our marks against measured ones, which are rough, oxidised and full of defects. Our 52 barriers with HSE06's edges are a mean of 0.6 eV (28%) off, counting three that we couldn't calculate as wholly wrong, and their changes between electrodes 0.47 eV (94%), with 71% of signs right. In GaN the Fermi level always came out too near the valence band, by up to 1.2 eV. In our own tests, HSE06 in the whole stack differed from its edges alone by a mean of 0.15 eV, and by up to 0.7 (25%). An electrode twice as thick moved two stacks' barriers by up to 0.07 eV (3%), and Quantum ESPRESSO matched VASP's PBEsol barriers to a mean of 0.01 eV (under 1%). Faces of nearly the same energy can have very different barriers, and the search can miss a lower one. Between HfO₂, Hf₀.₅Zr₀.₅O₂ and ZrO₂ on one electrode, beyond the usual shift between those films, 30% of the barriers differed by over 0.25 eV (14% of their mean), and the worst by 2.5 eV, which can reverse the change on switching. So such a difference may come from the face that was found, and not from the film or electrode."]}, {"quantity": "the electron barrier at the top electrode, with the polarisation pointing away from it, with HSE06's band edges, in eV", "methods_and_checks": ["Each is a shorted, periodic stack at 0 K, relaxed in r²SCAN+rVV10 in VASP from one domain, with interfaces that the learned potential PET-MAD proposed. The other methods are single points on that structure. The electrodes are strained onto the film, by amounts and in cells that can differ between members. An alloy is one ordered arrangement. A stack with an electrode of pure Fe, Co or Ni has collinear spin, and any other has no spin, even if it's magnetic. A barrier is the distance from the Fermi level to the film's band edge, extrapolated to its outermost cations along the straight line of the electrostatic potential at its middle's atoms, whose slope is the field. In a polar (001) fluorite that line is fitted with a tail from each face, which falls to 31% a plane, so its field is the one that the middle would have without the faces' distortions. The values with HSE06's edges are r²SCAN+rVV10's, moved by HSE06's shift of the edge in the film's bulk, so for one bulk their changes are r²SCAN+rVV10's own. These ideal interfaces miss our marks against measured ones, which are rough, oxidised and full of defects. Our 52 barriers with HSE06's edges are a mean of 0.6 eV (28%) off, counting three that we couldn't calculate as wholly wrong, and their changes between electrodes 0.47 eV (94%), with 71% of signs right. In GaN the Fermi level always came out too near the valence band, by up to 1.2 eV. In our own tests, HSE06 in the whole stack differed from its edges alone by a mean of 0.15 eV, and by up to 0.7 (25%). An electrode twice as thick moved two stacks' barriers by up to 0.07 eV (3%), and Quantum ESPRESSO matched VASP's PBEsol barriers to a mean of 0.01 eV (under 1%). Faces of nearly the same energy can have very different barriers, and the search can miss a lower one. Between HfO₂, Hf₀.₅Zr₀.₅O₂ and ZrO₂ on one electrode, beyond the usual shift between those films, 30% of the barriers differed by over 0.25 eV (14% of their mean), and the worst by 2.5 eV, which can reverse the change on switching. So such a difference may come from the face that was found, and not from the film or electrode."]}, {"quantity": "the electron barrier at the top electrode, with the polarisation pointing away from it, in eV", "methods_and_checks": ["Each is a shorted, periodic stack at 0 K, relaxed in r²SCAN+rVV10 in VASP from one domain, with interfaces that the learned potential PET-MAD proposed. The other methods are single points on that structure. The electrodes are strained onto the film, by amounts and in cells that can differ between members. An alloy is one ordered arrangement. A stack with an electrode of pure Fe, Co or Ni has collinear spin, and any other has no spin, even if it's magnetic. A barrier is the distance from the Fermi level to the film's band edge, extrapolated to its outermost cations along the straight line of the electrostatic potential at its middle's atoms, whose slope is the field. In a polar (001) fluorite that line is fitted with a tail from each face, which falls to 31% a plane, so its field is the one that the middle would have without the faces' distortions. These ideal interfaces miss our marks against measured ones, which are rough, oxidised and full of defects. Our 52 barriers with HSE06's edges are a mean of 0.6 eV (28%) off, counting three that we couldn't calculate as wholly wrong, and their changes between electrodes 0.47 eV (94%), with 71% of signs right. In GaN the Fermi level always came out too near the valence band, by up to 1.2 eV. In our own tests, HSE06 in the whole stack differed from its edges alone by a mean of 0.15 eV, and by up to 0.7 (25%). An electrode twice as thick moved two stacks' barriers by up to 0.07 eV (3%), and Quantum ESPRESSO matched VASP's PBEsol barriers to a mean of 0.01 eV (under 1%). Faces of nearly the same energy can have very different barriers, and the search can miss a lower one. Between HfO₂, Hf₀.₅Zr₀.₅O₂ and ZrO₂ on one electrode, beyond the usual shift between those films, 30% of the barriers differed by over 0.25 eV (14% of their mean), and the worst by 2.5 eV, which can reverse the change on switching. So such a difference may come from the face that was found, and not from the film or electrode."], "members": [{"member": "BaTiO₃", "note": "Its cell has 16 Å², with an electrode strained by up to 2%. It has doubts on the k-mesh. ", "r²SCAN+rVV10": -0.21, "PBEsol": -0.21, "LDA": -0.21}, {"member": "KNbO₃", "note": "Its cell has 16 Å², with an electrode strained by up to 2%. It has doubts on the k-mesh. ", "r²SCAN+rVV10": 0.37, "PBEsol": 0.23, "LDA": 0.2, "RPBE": 0.3}, {"member": "PbTiO₃", "note": "Its cell has 15 Å², with an electrode strained by up to 4%. It has doubts on a barrier that electrons in the film probably pin. ", "r²SCAN+rVV10": 0.59, "PBEsol": 0.54, "LDA": 0.47, "RPBE": 0.6}]}, {"quantity": "the upward polarisation in the film's middle, as a share of the bulk's at the same strain, after relaxing from the upward state", "methods_and_checks": ["Each is a shorted, periodic stack at 0 K, relaxed in r²SCAN+rVV10 in VASP from one domain, with interfaces that the learned potential PET-MAD proposed. The other methods are single points on that structure. The electrodes are strained onto the film, by amounts and in cells that can differ between members. An alloy is one ordered arrangement. A stack with an electrode of pure Fe, Co or Ni has collinear spin, and any other has no spin, even if it's magnetic. The barriers' changes on switching also miss our mark. Eight are a mean of 0.7 eV (130%) from measured ones, which is worse than guessing no change. SrRuO₃'s screening length on BaTiO₃ is 2.1 and 3.4 times two measured ones. An electrode twice as thick moved two stacks' changes by 0.05 eV (14 and 10%). Faces of nearly the same energy can have very different barriers, and the search can miss a lower one. Between HfO₂, Hf₀.₅Zr₀.₅O₂ and ZrO₂ on one electrode, beyond the usual shift between those films, 30% of the barriers differed by over 0.25 eV (14% of their mean), and the worst by 2.5 eV, which can reverse the change on switching. So such a difference may come from the face that was found, and not from the film or electrode."], "members": [{"member": "BaTiO₃", "note": "Its cell has 16 Å², with an electrode strained by up to 2%. It has doubts on the k-mesh. ", "r²SCAN+rVV10": 0.73}, {"member": "KNbO₃", "note": "Its cell has 16 Å², with an electrode strained by up to 2%. It has doubts on the k-mesh. "}, {"member": "PbTiO₃", "note": "Its cell has 15 Å², with an electrode strained by up to 4%. It has doubts on a barrier that electrons in the film probably pin. ", "r²SCAN+rVV10": 0.9}]}, {"quantity": "the top electrode's electron barrier with the polarisation pointing away from it, less that with it pointing towards it, in eV", "methods_and_checks": ["Each is a shorted, periodic stack at 0 K, relaxed in r²SCAN+rVV10 in VASP from one domain, with interfaces that the learned potential PET-MAD proposed. The other methods are single points on that structure. The electrodes are strained onto the film, by amounts and in cells that can differ between members. An alloy is one ordered arrangement. A stack with an electrode of pure Fe, Co or Ni has collinear spin, and any other has no spin, even if it's magnetic. A barrier is the distance from the Fermi level to the film's band edge, extrapolated to its outermost cations along the straight line of the electrostatic potential at its middle's atoms, whose slope is the field. In a polar (001) fluorite that line is fitted with a tail from each face, which falls to 31% a plane, so its field is the one that the middle would have without the faces' distortions. A cubic electrode on a perovskite starts from one registry in both polarities, and otherwise each polarity has its own lowest interfaces. A change in their bonding can outweigh the imperfect screening, and reverse the sign. The barriers' changes on switching also miss our mark. Eight are a mean of 0.7 eV (130%) from measured ones, which is worse than guessing no change. SrRuO₃'s screening length on BaTiO₃ is 2.1 and 3.4 times two measured ones. An electrode twice as thick moved two stacks' changes by 0.05 eV (14 and 10%). Faces of nearly the same energy can have very different barriers, and the search can miss a lower one. Between HfO₂, Hf₀.₅Zr₀.₅O₂ and ZrO₂ on one electrode, beyond the usual shift between those films, 30% of the barriers differed by over 0.25 eV (14% of their mean), and the worst by 2.5 eV, which can reverse the change on switching. So such a difference may come from the face that was found, and not from the film or electrode."]}, {"quantity": "the top electrode's effective screening length, in Å", "methods_and_checks": ["Each is a shorted, periodic stack at 0 K, relaxed in r²SCAN+rVV10 in VASP from one domain, with interfaces that the learned potential PET-MAD proposed. The other methods are single points on that structure. The electrodes are strained onto the film, by amounts and in cells that can differ between members. An alloy is one ordered arrangement. A stack with an electrode of pure Fe, Co or Ni has collinear spin, and any other has no spin, even if it's magnetic. A barrier is the distance from the Fermi level to the film's band edge, extrapolated to its outermost cations along the straight line of the electrostatic potential at its middle's atoms, whose slope is the field. In a polar (001) fluorite that line is fitted with a tail from each face, which falls to 31% a plane, so its field is the one that the middle would have without the faces' distortions. The effective screening length is ε₀ times the barrier's change on switching, over the displacement field's. A cubic electrode on a perovskite starts from one registry in both polarities, and otherwise each polarity has its own lowest interfaces. A change in their bonding can outweigh the imperfect screening, and reverse the sign. The barriers' changes on switching also miss our mark. Eight are a mean of 0.7 eV (130%) from measured ones, which is worse than guessing no change. SrRuO₃'s screening length on BaTiO₃ is 2.1 and 3.4 times two measured ones. An electrode twice as thick moved two stacks' changes by 0.05 eV (14 and 10%). Faces of nearly the same energy can have very different barriers, and the search can miss a lower one. Between HfO₂, Hf₀.₅Zr₀.₅O₂ and ZrO₂ on one electrode, beyond the usual shift between those films, 30% of the barriers differed by over 0.25 eV (14% of their mean), and the worst by 2.5 eV, which can reverse the change on switching. So such a difference may come from the face that was found, and not from the film or electrode."]}, {"quantity": "the field along the polarisation, in MV/cm", "methods_and_checks": ["Each is a shorted, periodic stack at 0 K, relaxed in r²SCAN+rVV10 in VASP from one domain, with interfaces that the learned potential PET-MAD proposed. The other methods are single points on that structure. The electrodes are strained onto the film, by amounts and in cells that can differ between members. An alloy is one ordered arrangement. A stack with an electrode of pure Fe, Co or Ni has collinear spin, and any other has no spin, even if it's magnetic. A barrier is the distance from the Fermi level to the film's band edge, extrapolated to its outermost cations along the straight line of the electrostatic potential at its middle's atoms, whose slope is the field. In a polar (001) fluorite that line is fitted with a tail from each face, which falls to 31% a plane, so its field is the one that the middle would have without the faces' distortions. A cubic electrode on a perovskite starts from one registry in both polarities, and otherwise each polarity has its own lowest interfaces. A change in their bonding can outweigh the imperfect screening, and reverse the sign. The barriers' changes on switching also miss our mark. Eight are a mean of 0.7 eV (130%) from measured ones, which is worse than guessing no change. SrRuO₃'s screening length on BaTiO₃ is 2.1 and 3.4 times two measured ones. An electrode twice as thick moved two stacks' changes by 0.05 eV (14 and 10%). Faces of nearly the same energy can have very different barriers, and the search can miss a lower one. Between HfO₂, Hf₀.₅Zr₀.₅O₂ and ZrO₂ on one electrode, beyond the usual shift between those films, 30% of the barriers differed by over 0.25 eV (14% of their mean), and the worst by 2.5 eV, which can reverse the change on switching. So such a difference may come from the face that was found, and not from the film or electrode."]}]}